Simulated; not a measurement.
{"material": "amorphous Zr₀.₈Sm₀.₂O₁.₃₈N₀.₃₅ on 4H-SiC", "family": "amorphous insulators on GaN and silicon carbide", "design": {"channel": "4H-SiC", "host": "Zr", "guest": "Sm", "share": 0.2, "nitrogen": 0.2}, "what": "one periodic stack of amorphous Zr₀.₈Sm₀.₂O₁.₃₈N₀.₃₅ and 4H-SiC(0001), with two interfaces", "formula": "Sm7Zr28C120H24N15O56Si120", "method": "Quenched from the melt with the learned potential PET-MAD, and partly relaxed in r²SCAN (our DFT code) with the channel's inner planes held. The barriers use this stack's line-up, HSE06 edges for the channel, and dielectric-dependent PBE0 edges for the vibrating glass. The channel is two mirrored halves, whose backs are capped with hydrogen and face each other across a gap.", "check_against_measurements": {"summary": "Barriers for holes were compared with 18 photoemission values from three groups, mostly of simple oxides on GaN. A change of insulator within one group's values was 0.63 eV off, against 1.03 eV for predicting no change, but among the metal oxides alone it was hardly better than predicting no change. Barriers for electrons failed the same check (1.6 eV off, no better than no change), and oxynitrides, the interface's own dipole and the other properties are unchecked.", "properties": {"barrier for holes": {"bar": "missed, with an error in a change of 0.63 eV, where 0.5 was allowed and predicting no change gives 1.03", "least_change_taken_as_resolved": "0.65 eV"}}, "failed": {"barrier for electrons": "an error in a change of 1.63 eV, against a bar of 0.50 and 1.60 for predicting no change"}}, "known_limit": "Against 12 measured cases on GaN and SiC, ten of this method's conduction edges were within about 0.8 eV, as often high as low. MgO's was about 3 eV too low, and that of an oxide of Al and Ti 1.5 eV too high. So a change in the barrier for electrons between insulators was no better than predicting none. Where our DFT code holds a lanthanide's 4f shell in the core, it uses pslibrary's PAW files with an added f projector. That projector was set by agreement with VASP, so a repeat in VASP isn't wholly independent.", "caveats": ["The learned potential treated Sm as Y. DFT has Sm with its 4f shell in the core, so the edges leave out any 4f levels.", "By our own rule, a cell is partly crystallised if its cations' strongest Bragg peak is over half a perfect crystal's. Glassy ones have 0.15 to 0.4 of it, and some lie between.", "The hybrid's gaps of these glasses can miss those of real films by about 2 eV either way. Silica's is 9.9 eV against a measured 8.9 (Afanas'ev and Stesmans, 2000), and MgO's barriers on GaN are 2.3 eV for holes and 0.1 for electrons, against a measured 1.2 and 2.8 (Supardan and colleagues, 2019)."], "quench_ps": 13.8, "partly_crystallised": false, "strongest_bragg_peak_of_the_cations": 0.36, "barriers_ev": {"electrons": -0.313, "holes": 1.362}, "r2scan_gap_at_one_k_point_ev": 2.359, "largest_force_left_ev_angstrom": 0.035, "structure_from_learned_potential": {"lattice_angstrom": [[9.228, 5.328, 0.0], [-9.228, 5.328, 0.0], [0.0, 0.0, 44.255]], "sites_fractional": [["Si", 0.0004, 0.5018, 0.6201], ["Si", 0.1665, 0.833, 0.6192], ["Si", 0.997, 0.0015, 0.6202], ["Si", 0.1644, 0.3329, 0.62], ["Si", 0.3359, 0.6693, 0.6188], ["Si", 0.3324, 0.1663, 0.6193], ["Si", 0.4978, 0.4985, 0.6195], ["Si", 0.6652, 0.8291, 0.6182], ["Si", 0.5021, 0.9974, 0.6181], ["Si", 0.6665, 0.3353, 0.6212], ["Si", 0.8306, 0.6667, 0.6197], ["Si", 0.8321, 0.1709, 0.6176], ["C", 0.167, 0.6669, 0.6053], ["C", 0.3337, 0.9989, 0.6054], ["C", 0.1647, 0.1665, 0.6054], ["C", 0.3318, 0.4997, 0.6058], ["C", 0.5008, 0.8323, 0.604], ["C", 0.4998, 0.3336, 0.6054], ["C", 0.6644, 0.6636, 0.6044], ["C", 0.8313, 0.0003, 0.6053], ["C", 0.6646, 0.1683, 0.6048], ["C", 0.8338, 0.5007, 0.606], ["C", 0.9993, 0.8347, 0.6061], ["C", 0.0014, 0.3368, 0.6049], ["Si", 0.1664, 0.6665, 0.5625], ["Si", 0.3333, 0.9999, 0.5625], ["Si", 0.1662, 0.1667, 0.5626], ["Si", 0.3329, 0.4997, 0.5626], ["Si", 0.5001, 0.8331, 0.5618], ["Si", 0.5003, 0.3335, 0.5627], ["Si", 0.6661, 0.6656, 0.5622], ["Si", 0.8331, 1.0, 0.5624], ["Si", 0.666, 0.1673, 0.5623], ["Si", 0.8332, 0.4999, 0.5629], ["Si", 0.9999, 0.8337, 0.5628], ["Si", 0.0006, 0.3344, 0.5623], ["C", 0.1667, 0.5, 0.5482], ["C", 0.3333, 0.8333, 0.5482], ["C", 0.1667, 1.0, 0.5482], ["C", 0.3333, 0.3333, 0.5482], ["C", 0.5, 0.6667, 0.5482], ["C", 0.5, 0.1667, 0.5482], ["C", 0.6667, 0.5, 0.5482], ["C", 0.8333, 0.8333, 0.5482], ["C", 0.6667, 1.0, 0.5482], ["C", 0.8333, 0.3333, 0.5482], ["C", 0.0, 0.6667, 0.5482], ["C", 0.0, 0.1667, 0.5482], ["Si", 0.1667, 0.5, 0.5054], ["Si", 0.3333, 0.8333, 0.5054], ["Si", 0.1667, 1.0, 0.5054], ["Si", 0.3333, 0.3333, 0.5054], ["Si", 0.5, 0.6667, 0.5054], ["Si", 0.5, 0.1667, 0.5054], ["Si", 0.6667, 0.5, 0.5054], ["Si", 0.8333, 0.8333, 0.5054], ["Si", 0.6667, 1.0, 0.5054], ["Si", 0.8333, 0.3333, 0.5054], ["Si", 0.0, 0.6667, 0.5054], ["Si", 0.0, 0.1667, 0.5054], ["C", 0.1667, 0.6667, 0.4912], ["C", 0.3333, 0.0, 0.4912], ["C", 0.1667, 0.1667, 0.4912], ["C", 0.3333, 0.5, 0.4912], ["C", 0.5, 0.8333, 0.4912], ["C", 0.5, 0.3333, 0.4912], ["C", 0.6667, 0.6667, 0.4912], ["C", 0.8333, 0.0, 0.4912], ["C", 0.6667, 0.1667, 0.4912], ["C", 0.8333, 0.5, 0.4912], ["C", 0.0, 0.8333, 0.4912], ["C", 0.0, 0.3333, 0.4912], ["Si", 0.1667, 0.6667, 0.4485], ["Si", 0.3333, 0.0, 0.4485], ["Si", 0.1667, 0.1667, 0.4485], ["Si", 0.3333, 0.5, 0.4485], ["Si", 0.5, 0.8333, 0.4485], ["Si", 0.5, 0.3333, 0.4485], ["Si", 0.6667, 0.6667, 0.4485], ["Si", 0.8333, 0.0, 0.4485], ["Si", 0.6667, 0.1667, 0.4485], ["Si", 0.8333, 0.5, 0.4485], ["Si", 0.0, 0.8333, 0.4485], ["Si", 0.0, 0.3333, 0.4485], ["C", 1.0, 0.5, 0.4344], ["C", 0.1667, 0.8333, 0.4344], ["C", 0.0, 0.0, 0.4344], ["C", 0.1667, 0.3333, 0.4344], ["C", 0.3333, 0.6667, 0.4344], ["C", 0.3333, 0.1667, 0.4344], ["C", 0.5, 0.5, 0.4344], ["C", 0.6667, 0.8333, 0.4344], ["C", 0.5, 1.0, 0.4344], ["C", 0.6667, 0.3333, 0.4344], ["C", 0.8333, 0.6667, 0.4344], ["C", 0.8333, 0.1667, 0.4344], ["Si", 1.0, 0.5, 0.3917], ["Si", 0.1667, 0.8333, 0.3917], ["Si", 0.0, 0.0, 0.3917], ["Si", 0.1667, 0.3333, 0.3917], ["Si", 0.3333, 0.6667, 0.3917], ["Si", 0.3333, 0.1667, 0.3917], ["Si", 0.5, 0.5, 0.3917], ["Si", 0.6667, 0.8333, 0.3917], ["Si", 0.5, 1.0, 0.3917], ["Si", 0.6667, 0.3333, 0.3917], ["Si", 0.8333, 0.6667, 0.3917], ["Si", 0.8333, 0.1667, 0.3917], ["C", 0.1667, 0.6667, 0.3774], ["C", 0.3333, 0.0, 0.3774], ["C", 0.1667, 0.1667, 0.3774], ["C", 0.3333, 0.5, 0.3774], ["C", 0.5, 0.8333, 0.3774], ["C", 0.5, 0.3333, 0.3774], ["C", 0.6667, 0.6667, 0.3774], ["C", 0.8333, 0.0, 0.3774], ["C", 0.6667, 0.1667, 0.3774], ["C", 0.8333, 0.5, 0.3774], ["C", 0.0, 0.8333, 0.3774], ["C", 0.0, 0.3333, 0.3774], ["H", 0.1667, 0.6667, 0.3532], ["H", 0.3333, 0.0, 0.3532], ["H", 0.1667, 0.1667, 0.3532], ["H", 0.3333, 0.5, 0.3532], ["H", 0.5, 0.8333, 0.3532], ["H", 0.5, 0.3333, 0.3532], ["H", 0.6667, 0.6667, 0.3532], ["H", 0.8333, 0.0, 0.3532], ["H", 0.6667, 0.1667, 0.3532], ["H", 0.8333, 0.5, 0.3532], ["H", 0.0, 0.8333, 0.3532], ["H", 0.0, 0.3333, 0.3532], ["Si", 0.998, 0.5004, 0.9972], ["Si", 0.1738, 0.8404, 0.9968], ["Si", 0.0032, 0.0028, 0.9989], ["Si", 0.1629, 0.3328, 0.9986], ["Si", 0.3308, 0.6659, 0.0012], ["Si", 0.3376, 0.1701, 0.0012], ["Si", 0.4977, 0.4988, 0.0006], ["Si", 0.6637, 0.8349, 0.0026], ["Si", 0.5029, 0.0035, 0.9999], ["Si", 0.6667, 0.3362, 0.9987], ["Si", 0.8334, 0.6748, 0.9994], ["Si", 0.8335, 0.1666, 0.0001], ["C", 0.1642, 0.6682, 0.0127], ["C", 0.3357, 0.0019, 0.0143], ["C", 0.1672, 0.1693, 0.0135], ["C", 0.33, 0.498, 0.014], ["C", 0.4972, 0.8344, 0.0148], ["C", 0.5025, 0.3365, 0.0149], ["C", 0.6638, 0.6673, 0.0144], ["C", 0.8348, 0.0009, 0.0142], ["C", 0.669, 0.1697, 0.0136], ["C", 0.8341, 0.5045, 0.0127], ["C", 0.0049, 0.8377, 0.0126], ["C", 0.9992, 0.3349, 0.013], ["Si", 0.1654, 0.6671, 0.0561], ["Si", 0.3333, 0.9997, 0.0567], ["Si", 0.1664, 0.1671, 0.0566], ["Si", 0.3323, 0.499, 0.0569], ["Si", 0.4991, 0.8336, 0.0573], ["Si", 0.5009, 0.3341, 0.0571], ["Si", 0.6662, 0.6662, 0.0571], ["Si", 0.8341, 0.0004, 0.057], ["Si", 0.6671, 0.1675, 0.0566], ["Si", 0.8339, 0.5009, 0.056], ["Si", 0.0016, 0.8342, 0.0561], ["Si", 0.0, 0.334, 0.0564], ["C", 0.1667, 0.5, 0.071], ["C", 0.3333, 0.8333, 0.071], ["C", 0.1667, 1.0, 0.071], ["C", 0.3333, 0.3333, 0.071], ["C", 0.5, 0.6667, 0.071], ["C", 0.5, 0.1667, 0.071], ["C", 0.6667, 0.5, 0.071], ["C", 0.8333, 0.8333, 0.071], ["C", 0.6667, 1.0, 0.071], ["C", 0.8333, 0.3333, 0.071], ["C", 0.0, 0.6667, 0.071], ["C", 0.0, 0.1667, 0.071], ["Si", 0.1667, 0.5, 0.1138], ["Si", 0.3333, 0.8333, 0.1138], ["Si", 0.1667, 1.0, 0.1138], ["Si", 0.3333, 0.3333, 0.1138], ["Si", 0.5, 0.6667, 0.1138], ["Si", 0.5, 0.1667, 0.1138], ["Si", 0.6667, 0.5, 0.1138], ["Si", 0.8333, 0.8333, 0.1138], ["Si", 0.6667, 1.0, 0.1138], ["Si", 0.8333, 0.3333, 0.1138], ["Si", 0.0, 0.6667, 0.1138], ["Si", 0.0, 0.1667, 0.1138], ["C", 0.1667, 0.6667, 0.128], ["C", 0.3333, 0.0, 0.128], ["C", 0.1667, 0.1667, 0.128], ["C", 0.3333, 0.5, 0.128], ["C", 0.5, 0.8333, 0.128], ["C", 0.5, 0.3333, 0.128], ["C", 0.6667, 0.6667, 0.128], ["C", 0.8333, 0.0, 0.128], ["C", 0.6667, 0.1667, 0.128], ["C", 0.8333, 0.5, 0.128], ["C", 0.0, 0.8333, 0.128], ["C", 0.0, 0.3333, 0.128], ["Si", 0.1667, 0.6667, 0.1707], ["Si", 0.3333, 0.0, 0.1707], ["Si", 0.1667, 0.1667, 0.1707], ["Si", 0.3333, 0.5, 0.1707], ["Si", 0.5, 0.8333, 0.1707], ["Si", 0.5, 0.3333, 0.1707], ["Si", 0.6667, 0.6667, 0.1707], ["Si", 0.8333, 0.0, 0.1707], ["Si", 0.6667, 0.1667, 0.1707], ["Si", 0.8333, 0.5, 0.1707], ["Si", 0.0, 0.8333, 0.1707], ["Si", 0.0, 0.3333, 0.1707], ["C", 1.0, 0.5, 0.1848], ["C", 0.1667, 0.8333, 0.1848], ["C", 0.0, 0.0, 0.1848], ["C", 0.1667, 0.3333, 0.1848], ["C", 0.3333, 0.6667, 0.1848], ["C", 0.3333, 0.1667, 0.1848], ["C", 0.5, 0.5, 0.1848], ["C", 0.6667, 0.8333, 0.1848], ["C", 0.5, 1.0, 0.1848], ["C", 0.6667, 0.3333, 0.1848], ["C", 0.8333, 0.6667, 0.1848], ["C", 0.8333, 0.1667, 0.1848], ["Si", 1.0, 0.5, 0.2276], ["Si", 0.1667, 0.8333, 0.2276], ["Si", 0.0, 0.0, 0.2276], ["Si", 0.1667, 0.3333, 0.2276], ["Si", 0.3333, 0.6667, 0.2276], ["Si", 0.3333, 0.1667, 0.2276], ["Si", 0.5, 0.5, 0.2276], ["Si", 0.6667, 0.8333, 0.2276], ["Si", 0.5, 1.0, 0.2276], ["Si", 0.6667, 0.3333, 0.2276], ["Si", 0.8333, 0.6667, 0.2276], ["Si", 0.8333, 0.1667, 0.2276], ["C", 0.1667, 0.6667, 0.2418], ["C", 0.3333, 0.0, 0.2418], ["C", 0.1667, 0.1667, 0.2418], ["C", 0.3333, 0.5, 0.2418], ["C", 0.5, 0.8333, 0.2418], ["C", 0.5, 0.3333, 0.2418], ["C", 0.6667, 0.6667, 0.2418], ["C", 0.8333, 0.0, 0.2418], ["C", 0.6667, 0.1667, 0.2418], ["C", 0.8333, 0.5, 0.2418], ["C", 0.0, 0.8333, 0.2418], ["C", 0.0, 0.3333, 0.2418], ["H", 0.1667, 0.6667, 0.266], ["H", 0.3333, 0.0, 0.266], ["H", 0.1667, 0.1667, 0.266], ["H", 0.3333, 0.5, 0.266], ["H", 0.5, 0.8333, 0.266], ["H", 0.5, 0.3333, 0.266], ["H", 0.6667, 0.6667, 0.266], ["H", 0.8333, 0.0, 0.266], ["H", 0.6667, 0.1667, 0.266], ["H", 0.8333, 0.5, 0.266], ["H", 0.0, 0.8333, 0.266], ["H", 0.0, 0.3333, 0.266], ["N", 0.9065, 0.2779, 0.7184], ["O", 0.3887, 0.8967, 0.8162], ["Zr", 0.1565, 0.6833, 0.8049], ["Zr", 0.3183, 0.312, 0.686], ["O", 0.1817, 0.6172, 0.8476], ["Zr", 0.3172, 0.5531, 0.8737], ["O", 0.1568, 0.3264, 0.9599], ["O", 0.4903, 0.0576, 0.8928], ["N", 0.306, 0.6593, 0.781], ["O", 0.5041, 0.7478, 0.852], ["O", 0.5815, 0.9098, 0.764], ["Zr", 0.5061, 0.1477, 0.6826], ["O", 0.7494, 0.004, 0.7043], ["N", 0.669, 0.3348, 0.6602], ["Zr", 0.6648, 0.5963, 0.6898], ["O", 0.8401, 0.1561, 0.9622], ["O", 0.8416, 0.1917, 0.6539], ["N", 0.9749, 0.5491, 0.7788], ["O", 0.6534, 0.8099, 0.6549], ["O", 0.1443, 0.8533, 0.8319], ["Zr", 0.3602, 0.8481, 0.7485], ["Sm", 0.8135, 0.5236, 0.9358], ["O", 0.183, 0.8386, 0.7725], ["Zr", 0.0792, 0.1097, 0.7553], ["Zr", 0.1797, 0.6768, 0.9348], ["O", 0.3224, 0.1787, 0.9041], ["N", 0.823, 0.0958, 0.9003], ["O", 0.8503, 0.7223, 0.7803], ["Sm", 0.8684, 0.14, 0.8095], ["N", 0.8143, 0.5765, 0.7151], ["Zr", 0.321, 0.3188, 0.9368], ["O", 0.7049, 0.8011, 0.9083], ["O", 0.4884, 0.4928, 0.6571], ["O", 0.5111, 0.0122, 0.9628], ["O", 0.8175, 0.667, 0.6562], ["Zr", 0.9815, 0.6994, 0.7443], ["Zr", 0.0148, 0.4068, 0.7557], ["O", 0.0096, 0.5132, 0.6581], ["O", 0.7529, 0.8863, 0.8109], ["O", 0.0685, 0.0045, 0.7978], ["Zr", 0.5483, 0.8396, 0.6891], ["O", 0.0272, 0.6625, 0.9027], ["Zr", 0.9763, 0.5152, 0.8694], ["Sm", 0.3355, 0.8712, 0.8647], ["O", 0.4859, 0.4265, 0.7158], ["N", 0.1284, 0.1854, 0.7113], ["Zr", 0.3779, 0.0431, 0.9367], ["O", 0.3572, 0.7097, 0.7132], ["Zr", 0.7281, 0.9085, 0.8691], ["Zr", 0.5176, 0.8043, 0.8067], ["Zr", 0.4215, 0.3074, 0.8668], ["O", 0.3515, 0.4231, 0.8393], ["Zr", 0.4939, 0.2717, 0.7469], ["Zr", 0.8234, 0.9716, 0.938], ["Zr", 0.6919, 0.1965, 0.8746], ["O", 0.2932, 0.2102, 0.7717], ["Zr", 0.9459, 0.1543, 0.6868], ["N", 0.3521, 0.181, 0.963], ["Sm", 0.7621, 0.4241, 0.8075], ["O", 0.6567, 0.8425, 0.9652], ["O", 0.9826, 0.8992, 0.7343], ["O", 0.8985, 0.6102, 0.838], ["O", 0.8628, 0.0436, 0.7623], ["O", 0.1609, 0.3268, 0.6575], ["O", 0.5029, 0.9823, 0.7132], ["N", 0.996, 0.4919, 0.9574], ["N", 0.3317, 0.1632, 0.6579], ["O", 0.642, 0.7367, 0.7169], ["O", 0.9907, 0.0087, 0.6575], ["Sm", 0.132, 0.972, 0.6909], ["O", 0.5576, 0.6579, 0.7829], ["O", 0.1669, 0.8263, 0.6567], ["O", 0.8025, 0.2546, 0.7777], ["O", 0.3445, 0.6848, 0.6561], ["O", 0.1086, 0.4326, 0.8952], ["O", 0.616, 0.3339, 0.8563], ["O", 0.3292, 0.6584, 0.9641], ["O", 0.9972, 0.0083, 0.9614], ["O", 0.4828, 0.4933, 0.9628], ["O", 0.6789, 0.0439, 0.8428], ["O", 0.9085, 0.914, 0.8588], ["O", 0.4452, 0.0721, 0.7669], ["Zr", 0.7384, 0.8114, 0.7605], ["Zr", 0.9513, 0.3099, 0.9267], ["N", 0.3442, 0.723, 0.903], ["O", 0.6675, 0.342, 0.9621], ["O", 0.8666, 0.3283, 0.8402], ["N", 0.4158, 0.4703, 0.9005], ["Zr", 0.9397, 0.8218, 0.823], ["Sm", 0.4996, 0.6748, 0.9333], ["Sm", 0.3679, 0.4422, 0.7904], ["O", 0.0526, 0.5525, 0.7199], ["O", 0.51, 0.9874, 0.6555], ["O", 0.336, 0.1383, 0.839], ["N", 0.2029, 0.856, 0.957], ["Zr", 0.7066, 0.1155, 0.7386], ["O", 0.1857, 0.8228, 0.7157], ["O", 0.824, 0.6905, 0.963], ["O", 0.0989, 0.3015, 0.7798], ["Zr", 0.8327, 0.4097, 0.6944], ["Zr", 0.1854, 0.675, 0.6852], ["Zr", 0.2835, 0.0328, 0.8008], ["N", 0.6476, 0.2604, 0.7199], ["N", 0.8271, 0.3674, 0.9018], ["O", 0.5676, 0.3968, 0.7843], ["O", 0.3493, 0.1406, 0.7125]]}, "structure_after_r2scan": {"lattice_angstrom": [[9.228, 5.328, 0.0], [-9.228, 5.328, 0.0], [0.0, 0.0, 44.255]], "sites_fractional": [["Si", 0.9997, 0.4995, 0.6199], ["Si", 0.1667, 0.8298, 0.6189], ["Si", 0.9959, 0.0001, 0.6196], ["Si", 0.1643, 0.3312, 0.62], ["Si", 0.3358, 0.6674, 0.6185], ["Si", 0.3317, 0.164, 0.6193], ["Si", 0.4972, 0.4967, 0.6195], ["Si", 0.6651, 0.828, 0.6178], ["Si", 0.502, 0.9954, 0.6179], ["Si", 0.6655, 0.3337, 0.6214], ["Si", 0.8306, 0.6656, 0.6199], ["Si", 0.8315, 0.1697, 0.618], ["C", 0.1666, 0.6643, 0.6051], ["C", 0.3335, 0.997, 0.6053], ["C", 0.1646, 0.1652, 0.6053], ["C", 0.3316, 0.4982, 0.6058], ["C", 0.5005, 0.8307, 0.6038], ["C", 0.4992, 0.332, 0.6055], ["C", 0.6645, 0.6621, 0.6045], ["C", 0.8305, 0.9997, 0.6051], ["C", 0.6644, 0.167, 0.605], ["C", 0.8333, 0.4995, 0.6062], ["C", 0.9995, 0.8332, 0.6062], ["C", 0.0008, 0.3346, 0.6051], ["Si", 0.1664, 0.6659, 0.5624], ["Si", 0.3333, 0.9995, 0.5625], ["Si", 0.1662, 0.1665, 0.5626], ["Si", 0.3329, 0.4994, 0.5626], ["Si", 0.5, 0.8328, 0.5617], ["Si", 0.5003, 0.3332, 0.5628], ["Si", 0.666, 0.6652, 0.5622], ["Si", 0.8329, 1.0, 0.5624], ["Si", 0.666, 0.1671, 0.5624], ["Si", 0.833, 0.4995, 0.563], ["Si", 0.9999, 0.8334, 0.5628], ["Si", 0.0006, 0.334, 0.5624], ["C", 0.1667, 0.5, 0.5482], ["C", 0.3333, 0.8333, 0.5482], ["C", 0.1667, 1.0, 0.5482], ["C", 0.3333, 0.3333, 0.5482], ["C", 0.5, 0.6667, 0.5482], ["C", 0.5, 0.1667, 0.5482], ["C", 0.6667, 0.5, 0.5482], ["C", 0.8333, 0.8333, 0.5482], ["C", 0.6667, 1.0, 0.5482], ["C", 0.8333, 0.3333, 0.5482], ["C", 0.0, 0.6667, 0.5482], ["C", 0.0, 0.1667, 0.5482], ["Si", 0.1667, 0.5, 0.5054], ["Si", 0.3333, 0.8333, 0.5054], ["Si", 0.1667, 1.0, 0.5054], ["Si", 0.3333, 0.3333, 0.5054], ["Si", 0.5, 0.6667, 0.5054], ["Si", 0.5, 0.1667, 0.5054], ["Si", 0.6667, 0.5, 0.5054], ["Si", 0.8333, 0.8333, 0.5054], ["Si", 0.6667, 1.0, 0.5054], ["Si", 0.8333, 0.3333, 0.5054], ["Si", 0.0, 0.6667, 0.5054], ["Si", 0.0, 0.1667, 0.5054], ["C", 0.1667, 0.6667, 0.4912], ["C", 0.3333, 0.0, 0.4912], ["C", 0.1667, 0.1667, 0.4912], ["C", 0.3333, 0.5, 0.4912], ["C", 0.5, 0.8333, 0.4912], ["C", 0.5, 0.3333, 0.4912], ["C", 0.6667, 0.6667, 0.4912], ["C", 0.8333, 0.0, 0.4912], ["C", 0.6667, 0.1667, 0.4912], ["C", 0.8333, 0.5, 0.4912], ["C", 0.0, 0.8333, 0.4912], ["C", 0.0, 0.3333, 0.4912], ["Si", 0.1667, 0.6667, 0.4485], ["Si", 0.3333, 0.0, 0.4485], ["Si", 0.1667, 0.1667, 0.4485], ["Si", 0.3333, 0.5, 0.4485], ["Si", 0.5, 0.8333, 0.4485], ["Si", 0.5, 0.3333, 0.4485], ["Si", 0.6667, 0.6667, 0.4485], ["Si", 0.8333, 0.0, 0.4485], ["Si", 0.6667, 0.1667, 0.4485], ["Si", 0.8333, 0.5, 0.4485], ["Si", 0.0, 0.8333, 0.4485], ["Si", 0.0, 0.3333, 0.4485], ["C", 1.0, 0.5, 0.4344], ["C", 0.1667, 0.8333, 0.4344], ["C", 0.0, 0.0, 0.4344], ["C", 0.1667, 0.3333, 0.4344], ["C", 0.3333, 0.6667, 0.4344], ["C", 0.3333, 0.1667, 0.4344], ["C", 0.5, 0.5, 0.4344], ["C", 0.6667, 0.8333, 0.4344], ["C", 0.5, 1.0, 0.4344], ["C", 0.6667, 0.3333, 0.4344], ["C", 0.8333, 0.6667, 0.4344], ["C", 0.8333, 0.1667, 0.4344], ["Si", 1.0, 0.5, 0.3917], ["Si", 0.1667, 0.8333, 0.3917], ["Si", 0.0, 0.0, 0.3917], ["Si", 0.1667, 0.3333, 0.3917], ["Si", 0.3333, 0.6667, 0.3917], ["Si", 0.3333, 0.1667, 0.3917], ["Si", 0.5, 0.5, 0.3917], ["Si", 0.6667, 0.8333, 0.3917], ["Si", 0.5, 1.0, 0.3917], ["Si", 0.6667, 0.3333, 0.3917], ["Si", 0.8333, 0.6667, 0.3917], ["Si", 0.8333, 0.1667, 0.3917], ["C", 0.1667, 0.6667, 0.3774], ["C", 0.3333, 0.0, 0.3774], ["C", 0.1667, 0.1667, 0.3774], ["C", 0.3333, 0.5, 0.3774], ["C", 0.5, 0.8333, 0.3774], ["C", 0.5, 0.3333, 0.3774], ["C", 0.6667, 0.6667, 0.3774], ["C", 0.8333, 0.0, 0.3774], ["C", 0.6667, 0.1667, 0.3774], ["C", 0.8333, 0.5, 0.3774], ["C", 0.0, 0.8333, 0.3774], ["C", 0.0, 0.3333, 0.3774], ["H", 0.1667, 0.6667, 0.3532], ["H", 0.3333, 0.0, 0.3532], ["H", 0.1667, 0.1667, 0.3532], ["H", 0.3333, 0.5, 0.3532], ["H", 0.5, 0.8333, 0.3532], ["H", 0.5, 0.3333, 0.3532], ["H", 0.6667, 0.6667, 0.3532], ["H", 0.8333, 0.0, 0.3532], ["H", 0.6667, 0.1667, 0.3532], ["H", 0.8333, 0.5, 0.3532], ["H", 0.0, 0.8333, 0.3532], ["H", 0.0, 0.3333, 0.3532], ["Si", 0.997, 0.4993, 0.9974], ["Si", 0.1733, 0.8378, 0.997], ["Si", 0.004, 0.0021, 0.9994], ["Si", 0.1641, 0.3327, 0.9992], ["Si", 0.3313, 0.6652, 0.0015], ["Si", 0.3377, 0.1688, 0.0016], ["Si", 0.4973, 0.4965, 0.0009], ["Si", 0.6651, 0.8348, 0.0027], ["Si", 0.5036, 0.0029, 0.0003], ["Si", 0.6673, 0.3362, 0.9991], ["Si", 0.8343, 0.6735, 0.9999], ["Si", 0.8338, 0.1649, 0.0002], ["C", 0.1643, 0.6667, 0.0129], ["C", 0.3356, 0.0006, 0.0144], ["C", 0.1679, 0.1688, 0.0138], ["C", 0.331, 0.498, 0.0143], ["C", 0.4982, 0.8337, 0.0149], ["C", 0.5027, 0.3352, 0.0151], ["C", 0.664, 0.6663, 0.0144], ["C", 0.8356, 0.0002, 0.0146], ["C", 0.6698, 0.1694, 0.0137], ["C", 0.8343, 0.5037, 0.0131], ["C", 0.0053, 0.8369, 0.013], ["C", 0.9992, 0.3341, 0.0131], ["Si", 0.1653, 0.6667, 0.0562], ["Si", 0.3332, 0.9994, 0.0568], ["Si", 0.1666, 0.167, 0.0567], ["Si", 0.3324, 0.4989, 0.057], ["Si", 0.4992, 0.8335, 0.0573], ["Si", 0.5009, 0.3338, 0.0572], ["Si", 0.6659, 0.6659, 0.057], ["Si", 0.8341, 0.0002, 0.0571], ["Si", 0.6673, 0.1675, 0.0566], ["Si", 0.8339, 0.5007, 0.0562], ["Si", 0.0018, 0.8341, 0.0562], ["Si", 0.9999, 0.3338, 0.0564], ["C", 0.1667, 0.5, 0.071], ["C", 0.3333, 0.8333, 0.071], ["C", 0.1667, 1.0, 0.071], ["C", 0.3333, 0.3333, 0.071], ["C", 0.5, 0.6667, 0.071], ["C", 0.5, 0.1667, 0.071], ["C", 0.6667, 0.5, 0.071], ["C", 0.8333, 0.8333, 0.071], ["C", 0.6667, 1.0, 0.071], ["C", 0.8333, 0.3333, 0.071], ["C", 0.0, 0.6667, 0.071], ["C", 0.0, 0.1667, 0.071], ["Si", 0.1667, 0.5, 0.1138], ["Si", 0.3333, 0.8333, 0.1138], ["Si", 0.1667, 1.0, 0.1138], ["Si", 0.3333, 0.3333, 0.1138], ["Si", 0.5, 0.6667, 0.1138], ["Si", 0.5, 0.1667, 0.1138], ["Si", 0.6667, 0.5, 0.1138], ["Si", 0.8333, 0.8333, 0.1138], ["Si", 0.6667, 1.0, 0.1138], ["Si", 0.8333, 0.3333, 0.1138], ["Si", 0.0, 0.6667, 0.1138], ["Si", 0.0, 0.1667, 0.1138], ["C", 0.1667, 0.6667, 0.128], ["C", 0.3333, 0.0, 0.128], ["C", 0.1667, 0.1667, 0.128], ["C", 0.3333, 0.5, 0.128], ["C", 0.5, 0.8333, 0.128], ["C", 0.5, 0.3333, 0.128], ["C", 0.6667, 0.6667, 0.128], ["C", 0.8333, 0.0, 0.128], ["C", 0.6667, 0.1667, 0.128], ["C", 0.8333, 0.5, 0.128], ["C", 0.0, 0.8333, 0.128], ["C", 0.0, 0.3333, 0.128], ["Si", 0.1667, 0.6667, 0.1707], ["Si", 0.3333, 0.0, 0.1707], ["Si", 0.1667, 0.1667, 0.1707], ["Si", 0.3333, 0.5, 0.1707], ["Si", 0.5, 0.8333, 0.1707], ["Si", 0.5, 0.3333, 0.1707], ["Si", 0.6667, 0.6667, 0.1707], ["Si", 0.8333, 0.0, 0.1707], ["Si", 0.6667, 0.1667, 0.1707], ["Si", 0.8333, 0.5, 0.1707], ["Si", 0.0, 0.8333, 0.1707], ["Si", 0.0, 0.3333, 0.1707], ["C", 1.0, 0.5, 0.1848], ["C", 0.1667, 0.8333, 0.1848], ["C", 0.0, 0.0, 0.1848], ["C", 0.1667, 0.3333, 0.1848], ["C", 0.3333, 0.6667, 0.1848], ["C", 0.3333, 0.1667, 0.1848], ["C", 0.5, 0.5, 0.1848], ["C", 0.6667, 0.8333, 0.1848], ["C", 0.5, 1.0, 0.1848], ["C", 0.6667, 0.3333, 0.1848], ["C", 0.8333, 0.6667, 0.1848], ["C", 0.8333, 0.1667, 0.1848], ["Si", 1.0, 0.5, 0.2276], ["Si", 0.1667, 0.8333, 0.2276], ["Si", 0.0, 0.0, 0.2276], ["Si", 0.1667, 0.3333, 0.2276], ["Si", 0.3333, 0.6667, 0.2276], ["Si", 0.3333, 0.1667, 0.2276], ["Si", 0.5, 0.5, 0.2276], ["Si", 0.6667, 0.8333, 0.2276], ["Si", 0.5, 1.0, 0.2276], ["Si", 0.6667, 0.3333, 0.2276], ["Si", 0.8333, 0.6667, 0.2276], ["Si", 0.8333, 0.1667, 0.2276], ["C", 0.1667, 0.6667, 0.2418], ["C", 0.3333, 0.0, 0.2418], ["C", 0.1667, 0.1667, 0.2418], ["C", 0.3333, 0.5, 0.2418], ["C", 0.5, 0.8333, 0.2418], ["C", 0.5, 0.3333, 0.2418], ["C", 0.6667, 0.6667, 0.2418], ["C", 0.8333, 0.0, 0.2418], ["C", 0.6667, 0.1667, 0.2418], ["C", 0.8333, 0.5, 0.2418], ["C", 0.0, 0.8333, 0.2418], ["C", 0.0, 0.3333, 0.2418], ["H", 0.1667, 0.6667, 0.266], ["H", 0.3333, 0.0, 0.266], ["H", 0.1667, 0.1667, 0.266], ["H", 0.3333, 0.5, 0.266], ["H", 0.5, 0.8333, 0.266], ["H", 0.5, 0.3333, 0.266], ["H", 0.6667, 0.6667, 0.266], ["H", 0.8333, 0.0, 0.266], ["H", 0.6667, 0.1667, 0.266], ["H", 0.8333, 0.5, 0.266], ["H", 0.0, 0.8333, 0.266], ["H", 0.0, 0.3333, 0.266], ["N", 0.9021, 0.2668, 0.7183], ["O", 0.3818, 0.877, 0.8187], ["Zr", 0.1611, 0.6704, 0.8047], ["Zr", 0.3157, 0.3053, 0.6858], ["O", 0.176, 0.5941, 0.8468], ["Zr", 0.3156, 0.5416, 0.8736], ["O", 0.1586, 0.3275, 0.9608], ["O", 0.489, 0.0543, 0.8948], ["N", 0.313, 0.6518, 0.7811], ["O", 0.5123, 0.7193, 0.8515], ["O", 0.5826, 0.9006, 0.7648], ["Zr", 0.5049, 0.1405, 0.6823], ["O", 0.7491, 0.9936, 0.7041], ["N", 0.6643, 0.3324, 0.6607], ["Zr", 0.6641, 0.5834, 0.6895], ["O", 0.8412, 0.1527, 0.9626], ["O", 0.838, 0.1903, 0.6545], ["N", 0.9776, 0.5384, 0.7792], ["O", 0.6543, 0.8085, 0.6544], ["O", 0.1314, 0.8326, 0.8297], ["Zr", 0.3622, 0.8347, 0.7483], ["Sm", 0.7937, 0.5233, 0.9322], ["O", 0.187, 0.8273, 0.7724], ["Zr", 0.0763, 0.0951, 0.7548], ["Zr", 0.1765, 0.6684, 0.9349], ["O", 0.3078, 0.1613, 0.9046], ["N", 0.8124, 0.0824, 0.9006], ["O", 0.8475, 0.7079, 0.78], ["Sm", 0.8824, 0.1289, 0.8112], ["N", 0.8147, 0.5656, 0.7152], ["Zr", 0.3139, 0.3083, 0.9368], ["O", 0.7189, 0.7918, 0.909], ["O", 0.4871, 0.4882, 0.6573], ["O", 0.5113, 0.0101, 0.9634], ["O", 0.819, 0.6664, 0.6566], ["Zr", 0.9821, 0.6858, 0.7445], ["Zr", 0.0102, 0.3914, 0.7554], ["O", 0.0078, 0.5072, 0.6579], ["O", 0.7541, 0.8731, 0.8117], ["O", 0.0628, 0.9962, 0.7991], ["Zr", 0.5472, 0.8305, 0.6885], ["O", 0.0443, 0.6671, 0.8996], ["Zr", 0.9736, 0.5018, 0.8689], ["Sm", 0.3082, 0.8697, 0.8665], ["O", 0.482, 0.4146, 0.716], ["N", 0.1263, 0.1791, 0.7115], ["Zr", 0.375, 0.0365, 0.9376], ["O", 0.3571, 0.697, 0.7131], ["Zr", 0.7253, 0.8904, 0.8691], ["Zr", 0.5217, 0.7981, 0.8082], ["Zr", 0.4134, 0.2867, 0.8671], ["O", 0.3365, 0.3948, 0.8401], ["Zr", 0.4887, 0.2554, 0.7466], ["Zr", 0.8283, 0.9665, 0.9379], ["Zr", 0.6908, 0.1787, 0.8757], ["O", 0.2874, 0.1894, 0.7718], ["Zr", 0.9438, 0.1473, 0.6862], ["N", 0.3509, 0.1764, 0.9633], ["Sm", 0.7551, 0.4081, 0.8076], ["O", 0.6617, 0.8447, 0.9655], ["O", 0.9844, 0.8877, 0.7353], ["O", 0.8854, 0.5955, 0.8402], ["O", 0.8607, 0.0293, 0.7621], ["O", 0.1608, 0.324, 0.6576], ["O", 0.5021, 0.9716, 0.7132], ["N", 0.9921, 0.4916, 0.9573], ["N", 0.3302, 0.1573, 0.6581], ["O", 0.6415, 0.7252, 0.7164], ["O", 0.9861, 0.0061, 0.6568], ["Sm", 0.1252, 0.9578, 0.69], ["O", 0.5626, 0.6518, 0.7835], ["O", 0.1683, 0.8169, 0.6563], ["O", 0.8059, 0.2417, 0.7777], ["O", 0.3454, 0.6812, 0.656], ["O", 0.1085, 0.4213, 0.8967], ["O", 0.6096, 0.3191, 0.8576], ["O", 0.3273, 0.6567, 0.9645], ["O", 0.0025, 0.0097, 0.9619], ["O", 0.4792, 0.4835, 0.9633], ["O", 0.6707, 0.023, 0.8435], ["O", 0.9103, 0.9061, 0.859], ["O", 0.4464, 0.06, 0.7679], ["Zr", 0.7345, 0.798, 0.7598], ["Zr", 0.9489, 0.3097, 0.9283], ["N", 0.3431, 0.7119, 0.9025], ["O", 0.6689, 0.3449, 0.9625], ["O", 0.864, 0.3119, 0.8413], ["N", 0.4165, 0.4557, 0.9005], ["Zr", 0.9297, 0.806, 0.8227], ["Sm", 0.5012, 0.6698, 0.9332], ["Sm", 0.3641, 0.4319, 0.79], ["O", 0.051, 0.5391, 0.7197], ["O", 0.5104, 0.9842, 0.6554], ["O", 0.3343, 0.1042, 0.8412], ["N", 0.2019, 0.8485, 0.9574], ["Zr", 0.7047, 0.1029, 0.7388], ["O", 0.1839, 0.8079, 0.716], ["O", 0.8285, 0.691, 0.9636], ["O", 0.0998, 0.2909, 0.7792], ["Zr", 0.832, 0.3988, 0.6941], ["Zr", 0.184, 0.6641, 0.6849], ["Zr", 0.2783, 0.018, 0.8006], ["N", 0.6452, 0.249, 0.7199], ["N", 0.8269, 0.3607, 0.9017], ["O", 0.557, 0.381, 0.784], ["O", 0.3466, 0.1281, 0.7125]]}, "definitions": "The barrier for holes is the channel's valence edge less the insulator's, and that for electrons is the insulator's conduction edge less the channel's. By our own rule, the glass's valence edge passes over one filled level for every 20 anions, which in oxides usually puts it 0.2 to 0.7 eV under the highest, and with nitrogen can put it further. Its conduction edge passes over up to as many empty levels that are spread over fewer than ten atoms.", "run_times": ["r²SCAN and HSE06 on the channel's crystal in our DFT code (8 atoms): 8 s on 16 vCPUs (Intel Xeon).", "melt, quench and vibrations of the glass with PET-MAD, 6 runs (101 atoms): 1,404 to 2,249 s each on 4 vCPUs (AMD EPYC, Intel Xeon).", "r²SCAN relaxation of the glass in our DFT code, 6 runs (101 atoms): 191 to 884 s each on 16 vCPUs (AMD EPYC, Intel Xeon).", "levels of the glass in our DFT code, once with HSE06 and twice with dielectric-dependent PBE0, 6 runs (101 atoms): 217 to 870 s each on 16 vCPUs (AMD EPYC, Intel Xeon).", "melt and quench of the insulator on the channel with PET-MAD, 10 runs (274 atoms): 856 to 3,423 s each on 16 vCPUs (AMD EPYC, Intel Xeon).", "r²SCAN relaxation of the stack in our DFT code, 10 runs (370 atoms): 209 to 352 s each on 16 vCPUs (AMD EPYC)."]}